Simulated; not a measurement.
{"series": "The Al adatom on RuAl (CsCl type)", "what_changes": "the face", "about": "These values are gathered from the members' own records, and the series may have further members that aren't given here. A pair of members is compared in the methods that have both. The methods disagree on it if two put it in opposite orders, each by more than any stated margin, and it's otherwise too close to tell if one is within that margin. Signs are counted likewise. A percentage is null where the mean size is within the margin. Agreement between methods doesn't show that they're right.", "quantities": [{"quantity": "its migration barrier in the easiest direction, in eV", "methods_and_checks": ["Plane-wave DFT, on the structures of each member's meta-GGA, which began from a learned potential's search. PBEsol and RPBE are single points. A migration barrier is the highest saddle of the lowest route found on which the defect advances without end, over the lowest form that has the same atoms, which needn't lie on that route. The faces are bare and relaxed, and are ideal cuts unless a note says otherwise. A plane's energy here is the mean of an ideal cut's two sides, so a single face of another plane can be lower. This method missed its lab check. The main method differed from 11 measured barriers of a metal's own adatom, on faces of Al, Cu, Ir, Rh and W, by 22% on average (9 too high), and gave no value for 1 more. Our limit for passing is 20%. Vacancies, formation energies and compounds' faces are unchecked."], "members": [{"member": "(100)", "note": "Its cell has 112 sites.", "r²SCAN": 0.41, "PBEsol": 0.42, "RPBE": 0.35}, {"member": "(110)"}, {"member": "(111)", "note": "Its cell has 99 sites. In r²SCAN the Al adatom on (111) forms for under 0.15 eV, so in equilibrium this face wouldn't stay as it was cut. In r²SCAN the Ru vacancy on (111) forms for under 0.15 eV, so in equilibrium this face wouldn't stay as it was cut.", "r²SCAN": 0.88, "PBEsol": 0.87, "RPBE": 0.77}, {"member": "(210)"}, {"member": "(211)"}]}, {"quantity": "its activation energy in the easiest direction, with its effective formation from the bulk at the exact composition, in eV", "methods_and_checks": ["Plane-wave DFT, on the structures of each member's meta-GGA, which began from a learned potential's search. PBEsol and RPBE are single points. A migration barrier is the highest saddle of the lowest route found on which the defect advances without end, over the lowest form that has the same atoms, which needn't lie on that route. The faces are bare and relaxed, and are ideal cuts unless a note says otherwise. A plane's energy here is the mean of an ideal cut's two sides, so a single face of another plane can be lower. This method missed its lab check. The main method differed from 11 measured barriers of a metal's own adatom, on faces of Al, Cu, Ir, Rh and W, by 22% on average (9 too high), and gave no value for 1 more. Our limit for passing is 20%. Vacancies, formation energies and compounds' faces are unchecked."], "members": [{"member": "(100)", "note": "Its cell has 112 sites. Among the single defects, which set the chemical potentials: The search found other magnetic states, lower by up to 0.48 eV in r²SCAN, 0.15 eV in PBEsol and 0.24 eV in RPBE. Their energies are used, but their structures weren't relaxed again. r²SCAN tends to overstate metals' magnetism.", "r²SCAN": 2.6, "PBEsol": 2.45, "RPBE": 2.23}, {"member": "(110)"}, {"member": "(210)"}]}]}